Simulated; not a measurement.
{"formula": "RhTe6Br3", "space_group": "R-3c", "property": "phonon spectrum", "method": {"name": "harmonic phonons by finite displacements in r²SCAN+rVV10", "program": "The DFT code for the forces and phonopy 4.13 for the interpolation, with our own scripts for the force constants and sums", "known_error": "In our tests of r²SCAN on insulators without moments, the highest optical frequency at Γ, without any longitudinal shift, was typically 1.3% from the measured one (91 crystals) and the entropy at 298 K 1.2% (62), with nine in ten within about 6 and 4%, but one soft polar mode was 30% too low."}, "notes": ["The force constants are from frozen waves at 4 distinct wavevectors, on a superlattice that is at least 18 Å across.", "The LO–TO splitting is from Born charges and ε∞ found by perturbation theory with r²SCAN.", "The optical frequencies at Γ are without the shift of the longitudinal modes.", "The sums over the modes are given whether or not the crystal survives to each temperature, and leave out anharmonicity and thermal expansion.", "An instability between the calculated wavevectors could be missed, as could a weak one to a uniform strain.", "The Debye temperature is that of a Debye spectrum with the same mean frequency, and can lie far from the usual one, which rests on the sound waves.", "Wavevectors q are in the reciprocal axes of the conventional cell. After ≡ comes the shortest equivalent one.", "The values leave out spin–orbit coupling.", "The remaining notes are on the crystal's structure and ground state.", "In our tests on compounds of Rh, Ir, Pd, Pt or Au with oxygen or a halogen, the gap in r²SCAN+rVV10 was typically 30 to 50% narrower than HSE06's, which may itself be too wide.", "With spin–orbit coupling a gap in r²SCAN+rVV10 is usually too narrow, so it needn't be nearer the real one than the gap without."], "caution": "Some of these results are doubtful; see the notes after them.", "values": {"has_imaginary_modes": false, "highest_frequency_cm-1": 207, "optical_frequencies_at_gamma_cm-1": [22, 31, 31, 32, 40, 40, 44, 58, 58, 61, 65, 65, 75, 75, 77, 85, 85, 86, 89, 99, 99, 99, 104, 104, 107, 114, 114, 117, 117, 118, 118, 123, 123, 124, 124, 129, 129, 138, 144, 145, 147, 147, 156, 156, 165, 166, 166, 167, 167, 175, 177, 196, 204, 204, 205, 206, 206], "highest_longitudinal_frequency_at_gamma_cm-1": 207, "frequencies_at_zone_boundary_cm-1": {"q = (0, 1/2, 1) ≡ (1/2, 1/2, 0)": [15, 24, 25, 31, 34, 36, 38, 41, 43, 49, 53, 57, 62, 65, 67, 76, 81, 85, 85, 89, 90, 90, 95, 100, 103, 106, 107, 109, 111, 112, 117, 117, 118, 118, 123, 126, 128, 128, 129, 135, 137, 142, 145, 147, 148, 157, 157, 163, 167, 168, 170, 174, 178, 179, 197, 204, 205, 205, 205, 206], "q = (1/2, 0, 1/2)": [22, 22, 28, 28, 35, 35, 39, 39, 42, 42, 52, 52, 55, 55, 76, 76, 78, 78, 91, 91, 94, 94, 99, 99, 101, 101, 107, 107, 114, 114, 119, 119, 120, 120, 121, 121, 125, 125, 131, 131, 144, 144, 149, 149, 151, 151, 158, 158, 167, 167, 172, 172, 174, 174, 202, 202, 205, 205, 206, 206], "q = (0, 0, 3/2) ≡ (0, 1, 1/2)": [31, 31, 31, 31, 39, 39, 42, 42, 42, 42, 54, 54, 58, 58, 79, 79, 79, 79, 93, 93, 93, 93, 100, 100, 100, 100, 105, 105, 117, 117, 117, 117, 118, 118, 124, 124, 132, 132, 132, 132, 143, 143, 150, 150, 150, 150, 150, 150, 174, 174, 174, 174, 174, 174, 203, 203, 205, 205, 205, 205]}, "dispersion_cm-1": {"(ζ, 0, 0)": {"ζ = 0": [0, 0, 0, 22, 31, 31, 32, 40, 40, 44, 58, 59, 61, 65, 65, 75, 75, 77, 85, 85, 86, 89, 99, 99, 101, 104, 104, 107, 114, 114, 117, 117, 119, 119, 123, 124, 124, 129, 129, 136, 138, 144, 145, 147, 147, 156, 156, 165, 166, 166, 167, 175, 176, 177, 196, 204, 205, 205, 206, 206], "ζ = 3/4*": [19, 26, 29, 31, 32, 34, 39, 40, 43, 48, 55, 55, 63, 65, 65, 77, 79, 84, 86, 87, 91, 93, 95, 100, 102, 103, 108, 110, 111, 113, 117, 117, 118, 118, 124, 124, 128, 129, 131, 133, 137, 142, 145, 148, 148, 157, 157, 166, 166, 167, 169, 175, 177, 179, 197, 204, 205, 205, 205, 206], "ζ = 3/2": [15, 24, 25, 31, 34, 36, 38, 41, 43, 49, 53, 57, 62, 65, 67, 76, 81, 85, 85, 89, 90, 90, 95, 100, 103, 106, 107, 109, 111, 112, 117, 117, 118, 118, 123, 126, 128, 128, 129, 135, 137, 142, 145, 147, 148, 157, 157, 163, 167, 168, 170, 174, 178, 179, 197, 204, 205, 205, 205, 206]}, "(ζ, ζ, 0)": {"ζ = 0": [0, 0, 0, 22, 31, 31, 32, 40, 40, 44, 58, 59, 61, 65, 65, 75, 75, 77, 85, 85, 86, 89, 99, 99, 101, 104, 104, 107, 114, 114, 117, 117, 119, 119, 123, 124, 124, 129, 129, 136, 138, 144, 145, 147, 147, 156, 156, 165, 166, 166, 167, 175, 176, 177, 196, 204, 205, 205, 206, 206], "ζ = 1/3*": [11, 21, 27, 30, 31, 36, 36, 39, 42, 46, 55, 57, 62, 64, 67, 75, 79, 84, 85, 88, 89, 90, 95, 100, 102, 105, 106, 110, 111, 112, 117, 118, 118, 118, 122, 126, 126, 129, 130, 134, 137, 143, 145, 147, 148, 157, 157, 164, 167, 168, 169, 174, 177, 179, 197, 204, 205, 205, 205, 206], "ζ = 1/2": [15, 24, 25, 31, 34, 36, 38, 41, 43, 49, 53, 57, 62, 65, 67, 76, 81, 85, 85, 89, 90, 90, 95, 100, 103, 106, 107, 109, 111, 112, 117, 117, 118, 118, 123, 126, 128, 128, 129, 135, 137, 142, 145, 147, 148, 157, 157, 163, 167, 168, 170, 174, 178, 179, 197, 204, 205, 205, 205, 206]}, "(0, 0, ζ)": {"ζ = 0": [0, 0, 0, 22, 31, 31, 34, 40, 40, 44, 58, 58, 61, 65, 65, 75, 75, 85, 85, 86, 89, 99, 99, 99, 104, 104, 104, 114, 114, 115, 117, 117, 119, 119, 123, 123, 124, 124, 129, 129, 144, 145, 147, 147, 154, 156, 156, 165, 166, 166, 167, 167, 175, 177, 196, 204, 204, 206, 206, 207], "ζ = 3/4*": [23, 29, 29, 29, 29, 29, 40, 40, 43, 45, 51, 51, 63, 71, 71, 76, 77, 77, 89, 89, 95, 95, 96, 97, 101, 101, 106, 110, 110, 111, 117, 117, 120, 120, 124, 124, 129, 129, 129, 130, 143, 144, 145, 148, 148, 156, 156, 165, 166, 166, 169, 174, 174, 177, 198, 205, 205, 205, 205, 205], "ζ = 3/2": [31, 31, 31, 31, 39, 39, 42, 42, 42, 42, 54, 54, 58, 58, 79, 79, 79, 79, 93, 93, 93, 93, 100, 100, 100, 100, 105, 105, 117, 117, 117, 117, 118, 118, 124, 124, 132, 132, 132, 132, 143, 143, 150, 150, 150, 150, 150, 150, 174, 174, 174, 174, 174, 174, 203, 203, 205, 205, 205, 205]}}, "density_of_states": {"bin_width_cm-1": 20, "percent_of_modes": [1, 11, 8, 8, 11, 17, 11, 12, 11, 1, 9]}, "mean_frequency_cm-1": 113, "mean_frequency_by_element_cm-1": {"Rh": 183, "Te": 116, "Br": 83}, "debye_temperature_of_the_mean_frequency_K": 216, "widest_gap_cm-1": 17, "branch_groups": [{"branches": 54, "range_cm-1": [0, 179], "kinetic_energy_percent": {"Te": 65, "Br": 33}}, {"branches": 6, "range_cm-1": [196, 207], "kinetic_energy_percent": {"Rh": 83, "Te": 17}}], "zero_point_energy_meV_per_atom": 21.0, "vibrational_free_energy_meV_per_atom": {"50 K": 19, "100 K": 12, "200 K": -17, "298 K": -57, "600 K": -226, "1000 K": -509}, "vibrational_entropy_J_per_K_mol_atoms": {"50 K": 8.5, "100 K": 19.6, "200 K": 34.7, "298 K": 44.3, "600 K": 61.4, "1000 K": 74.1}, "isochoric_heat_capacity_J_per_K_mol_atoms": {"50 K": 12.0, "100 K": 19.7, "200 K": 23.4, "298 K": 24.2, "600 K": 24.8, "1000 K": 24.9}, "isochoric_specific_heat_at_298_K_J_per_g_K": 0.218, "mean_on_site_force_constant_N_per_m": {"Rh": 219, "Te": 117, "Br": 40}, "rms_displacement_along_one_axis_at_298_K_Å": null, "rms_displacement_along_one_axis_at_0_K_Å": {"Rh": 0.035, "Te": 0.04, "Br": 0.06}, "rms_displacement_by_axis_at_298_K_Å": null}, "structure": {"cell": {"a": 14.77, "c": 9.807}, "sites": [["Rh", "6a", 0, 0, 0.25], ["Te", "36f", 0.0742, 0.1718, 0.0942], ["Br", "18e", 0.7304, 0, 0.25]], "relaxed_in": "r²SCAN+rVV10", "starting_structure": "a calculated one from the Materials Project"}, "ground_state": {"method": "r²SCAN+rVV10", "program": "dft", "energy_above_hull_meV_per_atom": 0, "magnetic_order": "none"}, "notes_on_the_results": {"notes": ["The zone's boundary is listed only where a wave doubles the cell. The softest mode there has 76% of its kinetic energy on Te, 14% on Br and 10% on Rh.", "In the interpolation, a few waves near zero frequency give 11% of the atoms' mass-weighted mean square displacement when warm. So the displacements at 298 K are unsettled and may be far off, and those at 0 K and the sums at 50 to 200 K are less sure than the rest.", "The dispersion's lines are in the reciprocal axes of the conventional cell, and run from Γ up to the wave that doubles the primitive cell. A point with * is interpolated, which is least sure for the lowest branches, and can make a real mode imaginary. At ζ = 0 the longitudinal modes have their shift for that direction. Here the interpolation may well make the lowest modes too soft.", "The remaining notes are on the crystal's structure and ground state.", "The ground state's band edges weren't searched for again with spin–orbit coupling, so its gap with that may be too wide."]}, "run_times": {"this_property": ["r²SCAN+rVV10 single point, 49 runs: from 16 s (20 atoms, 4×4×4 k-mesh) to 76 s (40 atoms, 32 k-points) on 16 vCPUs (AMD EPYC), summing to 41 min.", "r²SCAN DFPT permittivity and Born charges with their ground state (20 atoms, 3×3×3 k-mesh, 4×4×4 k-mesh for the density and further k-points of its own for the field's response): 2.1 min on 16 vCPUs (AMD EPYC).", "phonopy, phonon spectrum and thermal properties from given force constants (20 atoms): 2 s on 4 vCPUs (AMD EPYC).", "phonopy, phonon density of states from given force constants (20 atoms): 1 s on 4 vCPUs (AMD EPYC).", "phonopy, phonon dispersion from given force constants (20 atoms): 2 s on 4 vCPUs (AMD EPYC).", "Together these used 11 vCPU-hours."]}}